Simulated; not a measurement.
{"formula": "TbAu3Al7", "space_group": "R-3c", "property": "optical response and colour of a metal", "method": {"name": "r²SCAN", "program": "our DFT code", "known_error": "In our tests on 21 metals, its reflectance near 633 nm missed the measured one by 4 percentage points in the median, but by 19 to 28 in copper, TiN and AuAl₂, and in an earlier test by 38 in VN."}, "notes": ["The spectrum is that of independent particles, without local fields or spin–orbit coupling. The free electrons' damping isn't calculated, but taken as 0.1 eV. The transitions between bands are smeared by 0.1 eV, and their lifetimes, which would smooth peaks and dips, are left out.", "A reflectance is a flat surface's at normal incidence, and the colour is that of its mirror reflection in daylight. They and ε are means over polarisations. The film is free-standing and has that mean ε, and the sunlight is AM1.5G. The sphere is far smaller than the wavelength, and a value for a range is a mean over photon energy.", "r²SCAN puts the filled d bands of Au too high, so any transitions from them begin too low, in a true metal by some tenths of an eV. The 4f electrons of Tb are held in the core, so every transition from or to them is missing.", "The lowest plasmon is taken as the first energy at which ε₁ rises through zero with an ε₂ under 2, or under 5 if that zero is sharp. The strongest peak of energy loss can lie far higher. Over 8 eV ε₁ often grazes zero, so the plasmon can be many eV wide, and another zero could have counted. Its energy hasn't been tested against measurement.", "The remaining notes are on the crystal's structure and ground state.", "Tb is calculated as trivalent, with its 4f electrons held in the core, so their moment and levels are left out. Its PAW file is pslibrary's, regenerated with an added f projector that was set by agreement with VASP.", "The ground state's values with spin–orbit coupling are our DFT code's without it, plus the changes that VASP finds in r²SCAN, since our DFT code can't add it with our PAW files that hold 4f electrons in the core."], "values": {"unscreened_plasma_energy_of_free_electrons_eV": 3.63, "least_unscreened_plasma_energy_over_polarisations_eV": 2.38, "polarisation_of_plasmon_and_onset": "across c", "lowest_plasmon_eV": 15.59, "interband_onset_eV": null, "reflectance_percent": {"450 nm": 57, "550 nm": 58, "633 nm": 59, "650 nm": 58}, "permittivity_at_633_nm": {"ε1": 7.4, "ε2": 33}, "interband_ε2": {"0.5 eV": 20, "0.75 eV": 18, "1 eV": 26, "1.25 eV": 31, "1.5 eV": 29, "2 eV": 32, "3 eV": 22, "5 eV": 7.1}, "colour_CIELAB": {"L*": 81, "a*": 0, "b*": 1, "C*": 1}, "sunlight_absorbed_by_an_opaque_piece_percent": 43, "daylight_through_a_10_nm_film_percent": 14, "width_of_hyperbolic_range_eV": 0.0, "absorption_of_a_small_sphere_in_water_um2_per_um3": {"400 to 700 nm": 9.8, "700 to 1350 nm": 3.4}, "mean_interband_ε2_from_800_to_2500_nm": 25}, "structure": {"cell": {"a": 8.056, "c": 20.961}, "sites": [["Tb", "6b", 0, 0, 0], ["Au", "18e", 0.3248, 0, 0.25], ["Al", "6a", 0, 0, 0.25], ["Al", "36f", 0.0101, 0.205, 0.1371]], "relaxed_in": "r²SCAN", "starting_structure": "a measured one from the Crystallography Open Database"}, "ground_state": {"method": "r²SCAN", "program": "our DFT code", "energy_above_hull_meV_per_atom": 0, "magnetic_order_without_4f_moments": "none"}, "notes_on_the_results": {"notes": ["The free electrons' plasma energy is 3.63 eV (4.1 across c and 2.4 along c). The plasmon is given for light polarised across c, where the crystal conducts best. That polarisation's ε₁ first rises through zero at 0.73 eV, but with an ε₂ of 26 that is too damped to count as a plasmon. The lowest zero that is sharp, or has little loss, is the plasmon at 15.59 eV.", "Up to 8 eV, the mean ε₂ of the transitions between bands has a local peak of 33 at 1.9 eV. For light polarised across c, the ε₂ of the transitions between bands is already over 1 at 0.3 eV, the lowest energy that is looked at, so no onset is given. A clear window, in which it stays under 1 just above the plasmon, is looked for only where the plasmon lies under 5 eV.", "The absorption of a small sphere of it in water has no strong, clear peak between 0.5 and 5 eV, but rises to 62 μm² per μm³ by 5 eV. The sphere's plasmon needs ε₁ near −3.5 and a small ε₂.", "From 2.19 eV to 2.99 eV, ε₁ is negative for one polarisation and positive for another, and that is the widest of several such stretches. But to count as hyperbolic it has to be larger in size than ε₂ in both, and no such range is 0.05 eV wide. Within that stretch it comes nearest at 2.76 eV, where ε is −4.0 + 22i across c and 3.7 + 25i along c."]}, "run_times": {"this_property": ["Our DFT code, r²SCAN single point with independent-particle optics (22 atoms, 196 k-points, 125 empty bands): 7.7 min on 16 vCPUs (AMD EPYC)."]}}